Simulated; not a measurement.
{"property": "XPS core-level shifts at a defect", "host": "germanium", "formula": "Ge", "space_group": "Fd-3m", "defect": "As on a site of Ge next to B on a site of Ge", "symbol": "As_Ge–B_Ge(0)", "charge": 0, "series": ["Core-level shifts of As in germanium", "Core-level shifts of B in germanium", "Core-level shifts of the host's atoms around a guest on a site of Ge next to B on a site of Ge in germanium"], "method": "Every value is calculated by DFT, and not measured, in the plane-wave PAW program VASP 6.6.1. The cell has 216 sites, on the measured lattice (at 298 K, doi:10.1107/S0021889875010965), with one mean-value k-point, a cutoff of 410 eV, a finer grid for the density than usual and the PAW files As_GW, B_GW and Ge_GW. The Ge that gets a hole has Ge_d_GW instead, whose d shell is in the valence, both with the hole and without, but not in the relaxation or the table of atoms. The start is the lowest state of this charge in an earlier search of many sites, shapes and spins, in r²SCAN and HSE06. Its relaxation is in the meta-GGA r²SCAN, as a closed shell. That state's bonds, charges and core levels are used to choose at most three atoms, within 5.5 Å of the defect. On that structure, r²SCAN, the screened hybrid HSE06 and the GGA PBEsol give each one's binding energy as the difference of two total energies (ΔSCF), without and with a whole core hole. Its electron leaves the cell, the valence electrons relax, and the atoms and the other core electrons are held. The hole has no spin, and there is no spin–orbit coupling. Such an energy holds a constant of the PAW file, so only its shift is given, from a reference in the same supercell. Our own code aligns each cell with the perfect one by its far atoms' core levels, and takes out the potential of a charged defect's images, as Kumagai and Oba's point charges (Phys. Rev. B 89, 195205) in the crystal's calculated static permittivity. Bader charges are from critic2, with the smooth valence density summed in the whole density's basins, so they can differ from all-electron ones. The warm-ups start from neutral atoms' density, which in a charged cell draws a harmless warning from VASP's mixer (BRMIX).", "definitions": "A positive shift is to a higher binding energy. It's that between two peaks of one sample, with one Fermi level, in the limit of few defects. A defect that moves the Fermi level also moves all the peaks together, which isn't counted. A charged defect's own potential is counted, with no screening by free carriers or by a nearby defect of the other sign. The initial-state part is from the Kohn–Sham core level in the ground state, and the screening part is the rest, which is negative where the electrons screen the hole better than at the reference. The final state is the one that an SCF with a closed shell reached, and there are no satellites, widths or intensities. Few atoms lie beside a dilute defect, so a shift doesn't show that its peak could be seen. A small v is a vacancy.", "lab_check": "This method missed its lab check, whose mark was a mean miss of 25%. On 36 shifts of a host's atom with one or two known bonds changed, r²SCAN's mean miss was 0.63 eV, or 56% of the measured shifts' mean size (59% in HSE06 and 52% in PBEsol). Of the 34 that were measured at 0.3 eV or more, it gave 33 the right sign and 1 almost no shift, but it gave the smaller shift of Si–H in silicon the wrong sign. All are lines of O, C, Si, Ge or As, so no metal's line was checked, and none was measured at a lone defect in a bulk crystal. They are of the same bond at a surface, at an interface or in a film, where its strain, screening and charge differ. Our shift was too large in 13 of the 14 where our defect was charged (mostly O–H), and too small in 15 of the 22 where it was neutral. On 6 shifts between two forms of a guest, mostly in heavily doped or implanted samples, r²SCAN's mean miss was 2.55 eV (89%), with every sign right. Most of that miss is from two shifts in SiO₂ between forms of opposite charge, which it made about 2.5 times too large.", "known_error": "In our tests in r²SCAN, a cell about twice as large moved 35 shifts at 16 charged defects by a mean 0.02 eV (1.5% of their mean size) and at most 0.08, and 12 shifts at 6 neutral ones by a mean 0.04 eV (6%) and at most 0.15, at a deep defect in silicon. A cutoff of 600 eV with harder PAW files for the light elements moved 20 shifts by a mean 0.01 eV (0.7%). Like atoms' core levels in the perfect cells differ by up to 0.04 eV, and mostly by under 0.01, so a shift of under 0.1 eV means little. Searching 61 defects again, with three times the random moves, found a lower state at 7 of their 183 stable charges (4%).", "notes": ["With one k-point, atoms that should be alike beside a deep defect in silicon can differ in their places and shifts, and the most shifted of them is the one given. This host's narrow gap probably gives it the same error.", "This PAW file for As freezes the shallow 3d shell that holds the hole, which can put its shifts off, above all beside O or F. ", "In our test on one pair of gas molecules, the frozen core of this PAW file for B made the B 1s shift 7% larger than all-electron ΔSCF's in PySCF."], "lines": [{"line": "As 3d", "atom": "As1", "which": "the defect's own As", "neighbours_in_r²SCAN": "1 B at 2.18 Å and 3 Ge at 2.52 Å", "Bader_charge_in_r²SCAN_e": -0.35, "against": "the line of As_Ge(+1) in the same crystal", "note": "With the hole the lowest empty level lies only 0.19 eV in PBEsol above the highest filled one, at this k-point. So some charge may have fallen towards that hole, or another final state may lie close by, and this shift is less sure. With the hole in the reference the lowest empty level lies only 0.17 eV in PBEsol above the highest filled one, at this k-point. So some charge may have fallen towards that hole, or another final state may lie close by, and this shift is less sure.", "shift_eV": {"r²SCAN": -0.21, "HSE06": -0.21, "PBEsol": -0.19}, "agreement_between_methods": "The three methods agree on the sign. They span 0.02 eV, or 10% of their mean size.", "parts_in_r²SCAN_eV": {"initial_state": -0.22, "screening": 0.01}, "alignment_and_images_included_in_r²SCAN_eV": -0.17, "reference_sites_in_r²SCAN": [{"neighbours": "4 Ge at 2.49 to 2.50 Å", "Bader_charge_e": -0.42}]}, {"line": "B 1s", "atom": "B2", "which": "the defect's own B", "neighbours_in_r²SCAN": "3 Ge at 2.15 Å and 1 As at 2.18 Å", "Bader_charge_in_r²SCAN_e": -0.17, "against": "the line of B_Ge(-1) in the same crystal", "shift_eV": {"r²SCAN": 0.65, "HSE06": 0.67, "PBEsol": 0.59}, "agreement_between_methods": "The three methods agree on the sign. They span 0.08 eV, or 13% of their mean size.", "parts_in_r²SCAN_eV": {"initial_state": 0.64, "screening": 0.01}, "alignment_and_images_included_in_r²SCAN_eV": 0.15, "reference_sites_in_r²SCAN": [{"neighbours": "4 Ge at 2.14 to 2.15 Å", "Bader_charge_e": -0.29}]}, {"line": "Ge 2p", "atom": "Ge6", "which": "the Ge whose bonds the defect changes most, or one of several such, which is on or near a site of its own, 2.5 Å from the nearest part of the defect", "neighbours_in_r²SCAN": "3 Ge at 2.45 to 2.47 Å and 1 As at 2.52 Å", "Bader_charge_in_r²SCAN_e": 0.1, "against": "the line of Ge in the perfect crystal", "shift_eV": {"r²SCAN": 0.31, "HSE06": 0.32, "PBEsol": 0.27}, "agreement_between_methods": "The three methods agree on the sign. They span 0.05 eV, or 17% of their mean size.", "parts_in_r²SCAN_eV": {"initial_state": 0.3, "screening": 0.01}, "alignment_and_images_included_in_r²SCAN_eV": -0.02, "reference_sites_in_r²SCAN": [{"neighbours": "4 Ge at 2.45 Å", "Bader_charge_e": 0.0}]}], "structure_in_r²SCAN": {"shape": "One As lies on a 4-fold site of Ge, with 1 B at 2.18 Å and 3 Ge at 2.52 Å. One B lies on a 4-fold site of Ge, with 3 Ge at 2.15 Å and 1 As at 2.18 Å. Those two atoms are 2.18 Å apart.", "largest_force_eV_per_Å": 0.03, "triplet_above_the_closed_shell_at_this_structure_and_k_point_eV": 0.66, "nearest_and_most_shifted_atoms": {"columns": "atom, x, y and z (Å from the defect's middle), Bader charge (e), and initial-state shift (eV; As 3d, B 1s and Ge 2p) from its own site in the perfect crystal, or for one of the defect's own atoms from its reference. The initial-state shifts of Ge are rough here, with the d shell frozen, which has moved them by up to 0.6 eV, or more than their size", "rows": ["As1 0.629 0.629 -0.628 -0.35 -0.22", "B2 -0.629 -0.629 0.629 -0.17 +0.64", "Ge3 -1.868 -1.867 -0.624 +0.12 -0.03", "Ge4 0.625 -1.868 1.868 +0.12 -0.03", "Ge5 -1.867 0.625 1.868 +0.12 -0.03", "Ge6 2.164 2.165 0.646 +0.10 +0.39", "Ge7 2.164 -0.646 -2.165 +0.10 +0.38", "Ge8 -0.646 2.165 -2.165 +0.10 +0.38", "Ge9 -3.393 -3.393 0.618 -0.01 -0.04", "Ge10 -3.393 -0.618 3.394 -0.01 -0.04", "Ge11 -0.618 -3.393 3.394 -0.01 -0.04", "Ge12 -3.408 -0.649 -2.132 -0.01 -0.04", "Ge13 -0.649 -3.408 -2.132 -0.01 -0.04", "Ge14 2.132 -3.408 0.649 -0.01 -0.04", "Ge15 2.132 -0.649 3.408 -0.01 -0.04", "Ge16 -3.408 2.132 0.649 -0.01 -0.04", "Ge17 3.585 3.585 -0.797 +0.00 +0.11", "Ge18 3.585 0.797 -3.585 +0.00 +0.11", "Ge19 0.796 3.585 -3.585 +0.00 +0.11", "Ge20 -4.853 -2.042 2.043 -0.01 -0.09", "Ge21 -2.042 -4.853 2.043 -0.01 -0.09"]}, "references": {"As_Ge(+1)": "One As lies on a 4-fold site of Ge, with 4 Ge at 2.49 to 2.50 Å.", "B_Ge(-1)": "One B lies on a 4-fold site of Ge, with 4 Ge at 2.14 to 2.15 Å."}, "primitive_cell_Å": ["0.0000 2.8289 -2.8289", "-2.8285 -2.8288 0.0000", "0.0000 2.8289 2.8289"], "supercell_matrix": [[3, 6, 3], [3, 0, 3], [3, 0, -3]], "nearest_image_Å": 17}, "run_times": ["r²SCAN relaxation in VASP, with core levels and a triplet's single point, 3 runs (216 atoms): 1,087 to 1,334 s each on 16 vCPUs (AMD EPYC).", "r²SCAN relaxation of the perfect cell in VASP, with core levels (216 atoms): 403 s on 16 vCPUs (AMD EPYC).", "r²SCAN single point in VASP, and its Bader charges in critic2, 4 runs (216 atoms): 670 to 1,095 s each on 16 vCPUs (AMD EPYC, Intel Xeon).", "r²SCAN single points without a core hole and with each, in VASP, from a semilocal warm-up, 5 runs (216 atoms): 583 to 1,581 s each on 16 vCPUs (AMD EPYC).", "HSE06 single point without a core hole, in VASP, from a semilocal warm-up, 6 runs (216 atoms): 1,335 to 2,625 s each on 16 vCPUs (AMD EPYC, Intel Xeon).", "HSE06 single point with a core hole, in VASP, from a semilocal warm-up, 6 runs (216 atoms): 1,510 to 2,188 s each on 16 vCPUs (AMD EPYC).", "PBEsol single points without a core hole and with each, in VASP, from a semilocal warm-up, 5 runs (216 atoms): 379 to 620 s each on 16 vCPUs (AMD EPYC).", "PBEsol single point without a core hole, in VASP, from a semilocal warm-up (216 atoms): 180 s on 16 vCPUs (AMD EPYC)."]}